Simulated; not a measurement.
{"formula": "Sr4LaFe4CrO15", "space_group": "Cm", "property": "magnetic ground state among collinear orders", "method": {"name": "r²SCAN+U (U = 2.5 eV on Fe and 1 eV on Cr)", "program": "dft", "known_error": "On oxides and halides with a U in our tests, it told rightly whether a magnet has a net moment or is an antiferromagnet in 158 of 184, missed measured ordered moments by 0.3 μB on average, and gave an order to 10 of 11 that really have none. Its competing phases and elements may have used one too. Put on one zero, their energies agreed within 0.13 meV per atom in nine of ten, but about one magnetic run in fifty ended in another state."}, "notes": ["The moments are spins alone, and a site's is that within a sphere whose radius is about 0.4 of its atom's shortest bond.", "A label such as Fe1 counts that element's sites, in the structure's order.", "In our tests on oxides, the gap in r²SCAN with a U missed measured ones by 0.5 eV on average, and was about as often too wide as too narrow."], "caution": "Some of these results are doubtful; see the notes after them.", "values": {"magnetic_order": "antiferromagnetic", "kind_of_order_is_decided_in_this_method": true, "net_moment_μB_per_formula_unit": 0.0, "site_moments_μB": {"Fe1": [3.78, -3.78], "Fe2": [3.1, -3.1], "Fe3": [3.71, -3.71], "Fe4": [3.76, -3.76], "Cr": [1.09, -1.09], "O1": [0.04, -0.04], "O2": [0.05, -0.05], "O3": [0.06, -0.06], "O4": [0.04, -0.04], "O7": [0.04, -0.04], "O8": [0.07, -0.07], "O9": [0.04, -0.04]}, "list_of_orders": [{"order": "the ground state's order (spins opposed in all of the Fe3–Fe4 pairs at 3.81 Å, all of the Fe1–Fe3 pairs at 3.82 Å, none of the Fe1–Fe2 pairs at 3.87 Å, none of the Fe2–Fe3 pairs at 3.87 Å and all of the Fe1–Fe4 pairs at 3.90 Å)", "energy_meV_per_magnetic_atom": -54}, {"order": "spins opposed in all of the Fe3–Fe4 pairs at 3.81 Å, all of the Fe1–Fe3 pairs at 3.82 Å, none of the Fe1–Fe2 pairs at 3.87 Å, all of the Fe2–Fe3 pairs at 3.87 Å and none of the Fe1–Fe4 pairs at 3.90 Å", "energy_meV_per_magnetic_atom": -40}, {"order": "spins opposed in all of the Fe3–Fe4 pairs at 3.81 Å, all of the Fe1–Fe3 pairs at 3.82 Å, none of the Fe1–Fe2 pairs at 3.87 Å, none of the Fe2–Fe3 pairs at 3.87 Å and none of the Fe1–Fe4 pairs at 3.90 Å", "energy_meV_per_magnetic_atom": -37}, {"order": "parallel spins", "energy_meV_per_magnetic_atom": 0}, {"order": "spins opposed in all of the Fe3–Fe4 pairs at 3.81 Å, all of the Fe1–Fe3 pairs at 3.82 Å, all of the Fe1–Fe2 pairs at 3.87 Å, all of the Fe2–Fe3 pairs at 3.87 Å and all of the Fe1–Fe4 pairs at 3.90 Å (0.7 μB on Cr)", "energy_meV_per_magnetic_atom": 81}]}, "structure": {"cell": {"a": 16.585, "b": 5.449, "c": 6.728, "beta": 106.21}, "sites": [["Sr", "2a", 0, 0, 0], ["Sr", "2a", 0.1975, 0, 0.8058], ["Sr", "2a", 0.394, 0, 0.5891], ["Sr", "2a", 0.6001, 0, 0.4133], ["La", "2a", 0.7965, 0, 0.2042], ["Fe", "2a", -0.0029, 0, 0.5104], ["Fe", "2a", 0.1938, 0, 0.3029], ["Fe", "2a", 0.6001, 0, 0.8945], ["Fe", "2a", 0.7972, 0, 0.7045], ["Cr", "2a", 0.4066, 0, 0.094], ["O", "2a", 0.0943, 0, 0.3943], ["O", "2a", 0.2876, 0, 0.2069], ["O", "2a", 0.4938, 0, 0.016], ["O", "2a", 0.7022, 0, 0.8186], ["O", "2a", 0.8927, 0, 0.5993], ["O", "4b", 0.045, 0.2523, 0.7066], ["O", "4b", 0.1461, 0.25, 0.1122], ["O", "4b", 0.2432, 0.2477, 0.4983], ["O", "4b", 0.346, 0.2404, 0.9189], ["O", "4b", 0.4358, 0.2421, 0.2948]], "relaxed_in": "r²SCAN+U (U = 2.5 eV on Fe and 1 eV on Cr)", "starting_structure": "a calculated one from the Materials Project"}, "ground_state": {"method": "r²SCAN+U", "program": "dft", "energy_above_hull_meV_per_atom": 44}, "notes_on_the_results": {"notes": ["By their coarse meshes of k-points, the list's energies can be several meV off.", "Spins are opposed in all of the Fe1–Fe3 pairs at 3.81 Å and in all of the Fe3–Fe4 pairs at 3.83 Å. The pairs that O bridges at over 140° are Cr–O–Fe at 3.81 to 3.90 Å (166 to 176°), all parallel; Fe–O–Fe at 3.82 Å (173 to 176°), all opposed; and Fe–O–Fe at 3.88 Å (175 to 179°), 1/6 opposed.", "This is the lowest state found from 65 collinear starts. The list's distances and energies, per Fe or Cr atom, are from rougher runs with fewer k-points, on one structure close to the final one. With the two compared states relaxed and with the full k-points, this state lies 30 meV per Fe or Cr atom below parallel spins. The list leaves out further states, from −15.3 up.", "The electrons with a U may settle in several states, and this is the lowest that a search found in this cell."]}}